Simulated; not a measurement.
{"formula": "K2ZrAs2", "space_group": "Ibam", "property": "relaxed structure and formation energy", "method": {"name": "r²SCAN+rVV10", "program": "dft"}, "notes": ["A learned potential took the relaxation's first steps, and DFT finished it. No distortion of lower symmetry was looked for, except any that an order of spins or orbitals brings, so the crystal may be unstable against one.", "The hull is built from a list of measured and predicted phases of these elements, in the same method. Most of those were relaxed by a learned potential and then loosely by DFT, which in a few left the potential's cell as it was.", "In our tests the cohesive energies of 22 transition metals missed by 0.4 eV per atom on average, and a compound carries its elements' errors in proportion.", "Our list of phases has no other structure of this formula, so none was compared."], "caution": "Some of these results are doubtful; see the notes after them.", "values": {"formation_energy_eV_per_atom": -0.842, "energy_above_hull_meV_per_atom": 41, "cohesive_energy_eV_per_atom": 3.63, "band_gap_eV": 0.94, "gap_is_direct": false, "least_direct_gap_eV": 0.97, "density_g_per_cm3": 3.15, "volume_Å3_per_atom": 33.67, "magnetic_order": "none", "dimensions_of_bonding": 3, "is_polar": false, "nearest_neighbours_Å": {"Zr–As": 2.61, "K–As": 3.3}, "neighbours": {"K": "5 As at 3.30 to 3.70 Å [distorted KAs₅ square pyramid; 1 more As at 4.15 Å]", "Zr": "4 As at 2.61 Å and 2 Zr at 3.43 Å [ZrAs₄ tetrahedron, angles 98 to 118°]", "As": "2 Zr at 2.61 Å (82° apart) and 5 K at 3.30 to 3.70 Å"}, "shortest_distances_of_other_pairs_Å": {"K–Zr": 3.76}, "lowest_mixture_of_other_formulas": [{"formula": "K8ZrAs4", "space_group": "Fd-3m", "share_of_atoms": 0.459, "formation_energy_eV_per_atom": -0.685, "structure_is_by_analogy": true}, {"formula": "ZrAs", "space_group": "P6_3/mmc", "share_of_atoms": 0.329, "formation_energy_eV_per_atom": -1.352, "structure_is_from": "the Materials Project"}, {"formula": "K5As4", "space_group": "C2/m", "share_of_atoms": 0.212, "formation_energy_eV_per_atom": -0.586, "structure_is_from": "the Materials Project"}], "energy_above_that_mixture_meV_per_atom": 41}, "structure": {"cell": {"a": 7.387, "b": 13.291, "c": 6.859}, "sites": [["K", "8j", 0.1402, 0.3474, 0], ["Zr", "4a", 0, 0, 0.25], ["As", "8j", 0.1943, 0.1011, 0]], "relaxed_in": "r²SCAN+rVV10", "before_relaxation": {"source": "a guess, made by putting other elements into another crystal's structure, and relaxing or resizing it with learned potentials", "space_group": "Ibam", "cell": {"a": 7.325, "b": 13.566, "c": 6.874}, "sites": [["K", "8j", 0.1439, 0.3475, 0], ["Zr", "4a", 0, 0, 0.25], ["As", "8j", 0.1907, 0.1011, 0]]}}, "notes_on_the_results": {"notes": ["Through its 4 As, Zr shares edges with 2 Zr. That count leaves out K.", "The formation energy is relative to bcc K, ω-Zr (lower in r²SCAN+rVV10 than its usual form) and grey As.", "The relaxed crystal is itself among the listed phases, one built by analogy with a form of K₂GeAs₂.", "No moments survive from a start with parallel spins.", "The band gap is indirect, from a point near k = (0.32, 1, 0) to the zone-boundary point k = (0, 1, 0). At their nearest, the two edges' k-points lie 0.27 Å⁻¹ apart. The least direct gap lies at the zone-boundary point k = (0, 1, 0). Here k is in the reciprocal axes of the conventional cell.", "At its size, the gap in r²SCAN+rVV10 is typically 20 to 40% too narrow, by our tests, and can be under half the real one."], "on_the_method": {"known_error": "On compounds with a large volume per atom in our tests, it missed measured formation enthalpies by 0.06 eV per atom and volumes by 1.7% on average. Its competing phases and elements may have used any of our builds. Put on one zero, their energies agreed within 0.13 meV per atom in nine of ten, but about one magnetic run in fifty ended in another state."}}, "run_times": {"relaxation_and_ground_state": ["The learned potential PET-MAD, first guess at the structure, which DFT may not use (10 atoms): 12 s on 4 vCPUs (Intel Xeon).", "r²SCAN+rVV10 single point, 3 runs (10 atoms): from 20 s (32 k-points, spin-polarised) to 25 s (135 k-points) on 4 vCPUs (Intel Xeon), summing to 68 s.", "r²SCAN+rVV10 relaxation (10 atoms, 72 k-points, 6 steps): 14 s on 16 vCPUs (Intel Xeon).", "r²SCAN+rVV10 single point with band energies (10 atoms, 72 k-points, bands at 82 k-points): 12 s on 16 vCPUs (Intel Xeon).", "r²SCAN+rVV10 single point with band energies, 2 runs (10 atoms, 72 k-points): 23 s (bands at 19 k-points) and 25 s (bands at 20 k-points) on 4 vCPUs (Intel Xeon).", "Together these used 15 vCPU-minutes."]}}